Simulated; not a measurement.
{"formula": "KTl2BiCl6", "space_group": "R3", "property": "electric field gradients and quadrupole couplings", "method": {"name": "r²SCAN+rVV10", "program": "dft", "known_error": "In our tests on 74 crystals, 83 quadrupole couplings of various elements lay typically 10% from the measured ones, and within 25% four times in five, though small ones can be far off."}, "notes": ["The gradients are for atoms at rest. Vzz is the tensor's principal value of largest size. A coupling is the size of eQVzz/h, for the isotope's tabulated quadrupole moment Q (Stone, IAEA, INDC(NDS)-0833, 2021, and for Bi arXiv:2503.19488). A site's number counts its element's sites in the structure's order. The gradients are calculated with harder PAW data than usual, which can change the gradients at elements other than Bi by about a tenth.", "Spin–orbit coupling is left out, which can move the gradients at and beside Tl and Bi. In our tests it moved some heavy elements' by next to nothing, and Bi's in Bi₂Se₃ by over half.", "The remaining notes are on the crystal's structure and ground state.", "Without spin–orbit coupling, the gap in r²SCAN+rVV10 of a compound of Pb, Bi or Po can be far wider than the real one, as it is in PbTe and Bi₂Te₃.", "With spin–orbit coupling a gap in r²SCAN+rVV10 is usually too narrow, so it needn't be nearer the real one than the gap without."], "caution": "The crystal's structure or ground state is in some doubt; see the notes after the results.", "values": {"sites": {"K": {"Vzz_1e21_V_per_m2": 1.39, "asymmetry": 0.0, "isotope": "39K", "quadrupole_coupling_size_MHz": 2.03, "highest_NQR_line_MHz": 1.01}, "Tl1": {"Vzz_1e21_V_per_m2": 6.08, "asymmetry": 0.0}, "Tl2": {"Vzz_1e21_V_per_m2": 2.3, "asymmetry": 0.0}, "Bi": {"Vzz_1e21_V_per_m2": 0.92, "asymmetry": 0.0, "Vzz_axis": "along c", "isotope": "209Bi", "quadrupole_coupling_size_MHz": 9.37, "highest_NQR_line_MHz": 1.56}, "Cl1": {"Vzz_1e21_V_per_m2": 8.05, "asymmetry": 0.3, "isotope": "35Cl", "quadrupole_coupling_size_MHz": 15.9, "highest_NQR_line_MHz": 8.07}, "Cl2": {"Vzz_1e21_V_per_m2": 7.67, "asymmetry": 0.17, "isotope": "35Cl", "quadrupole_coupling_size_MHz": 15.2, "highest_NQR_line_MHz": 7.61}}}, "structure": {"cell": {"a": 7.889, "c": 17.898}, "sites": [["K", "3a", 0, 0, 0], ["Tl", "3a", 0, 0, 0.231], ["Tl", "3a", 0, 0, 0.743], ["Bi", "3a", 0, 0, 0.5118], ["Cl", "9b", 0.027, 0.7484, 0.6067], ["Cl", "9b", 0.0701, 0.3384, 0.1034]], "relaxed_in": "r²SCAN+rVV10", "starting_structure": "a calculated one from the Alexandria database"}, "ground_state": {"method": "r²SCAN+rVV10", "program": "dft", "energy_above_hull_meV_per_atom": 50, "magnetic_order": "none"}, "notes_on_the_results": {"notes": ["By Löwdin's projections, Bi's p orbital along the axis of Vzz holds 0.59 electrons, and the two across it 0.60 each on average. These counts move charge from anions to cations, so they compare only between sites with like neighbours, and to about 0.03 electron. In our tests an imbalance of under 0.2 electron followed the gradient poorly.", "The remaining notes are on the crystal's structure and ground state.", "The crystal's relaxation moved far from the starting structure."]}, "run_times": {"this_property": ["r²SCAN+rVV10 single point with electric field gradients (10 atoms, 5×5×5 k-mesh, 800 eV cutoff): 77 s on 4 vCPUs (Intel Xeon).", "r²SCAN+rVV10 single point (10 atoms, 5×5×5 k-mesh): 42 s on 4 vCPUs (Intel Xeon).", "Together these used 7.9 vCPU-minutes."]}}